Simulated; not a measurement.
{"subject": "A step of wet etching: the Al–N bond of Al(OH)₂(H₂O)–NHAl(OH)₂(H₂O), attacked in water by water, helped by NH₃, with 3 further water molecules", "context": "The cluster is a free molecule that stands for one site of AlN, with no lattice to hold it. A metal starts with at most four neighbours here, fewer than it has in many solids, and so may react far more easily than its film. Its levels include its uptake of water, which is taken to be fast, so they aren't like for like with a nonmetal's. It can take up only the case's own few waters, which it shares with any second metal, so it may still have too few. The etchant is met in ammonia and the SC-1 clean. Clusters and etchants are crossed systematically, so this needn't be a workable etch, and one step's rate isn't a film's etch rate.", "cluster_smiles": "[OH][Al]([OH])(<-[OH2])[NH:2][Al:1]([OH])([OH])<-[OH2]", "etchant_smiles": "[OH2:3].N", "numbered_atoms": "1 is the centre, 2 leaves it, and 3 or an atom like it attacks. Protons on N, O, S and halogens are free to move, so the names are of the starting forms.", "total_charge": 0, "method": {"search": "A learned potential (OrbMol-v2), with a correction for the solvent that we fitted to DFT, searched at random for the complexes, intermediates and saddles, with protons passing directly or by way of the other molecules. It kept only paths on which the named etchant breaks the named bond, though a water may bind the centre too, and which leave the cluster's other bonds whole. So an attack by another of the molecules, on another bond or on a capping group may be faster. It also left out structures with a further bridge to a metal, which can be much lower. Most of that search ran on a quicker network that we taught to copy the potential, which then refined the lowest. A second search tried more of the waters on each metal, and other ways of sharing them and their protons, at the minima and saddles of the likelier paths, and a third did so again at those that then seemed to decide the barrier. DFT converged those that seemed clearly lower, and ωB97M-V chose among them. B3LYP-D4 binds each of a metal's ligands about 10 kJ/mol more weakly than ωB97M-V. That, and its liking for H₃O⁺, were then allowed for in choosing those forms, the paths and the side wells. All structures are closed shells, so no path by way of radicals, or of the solid's own electrons and holes, was searched.", "structures_and_vibrations": "B3LYP-D4 in PySCF, in a C-PCM continuum of water with SMD's radii (but at least 2 Å for metals), then converged the lowest candidates, followed each saddle downhill to both its ends by relaxations in short steps, and gave the vibrations, by differences of its forces. Its basis is def2-SVP on H to F, and def2-TZVP on heavier atoms without the main groups' f functions, with diffuse functions on N, chalcogens and halogens. Every structure, vibration and energy here is from DFT or beyond. ", "energies": "Final energies are single points by PySCF, in the def2-TZVPD basis with density fitting, in SMD's continuum of water at 25 °C, with SMD18's radii for Br and I and at least 2 Å for each metal. Elements past Kr have def2's scalar-relativistic core potentials, and there is no other relativity, no spin–orbit coupling and no counterpoise correction. The second continuum is C-PCM, with 1.2 times the van der Waals radii (1.32 Å for H, and at least 2.4 Å for metals) and no surface tensions. The values in a vacuum are on the same structures. There most ions with two or more negative charges don't bind their last electrons, which only the basis holds in. CCSD(T) is a composite estimate of its basis limit in a vacuum, with ωB97M-V's solvation energy added: Hartree–Fock in quadruple zeta, MP2's correlation extrapolated from triple and quadruple zeta (both by PySCF), and Psi4's DLPNO-CCSD(T) less its local MP2 in triple zeta, with its normal cut-offs, but for a tight one on pairs and looser ones on triples. The bases are jun-cc-pV(n+d)Z for H, B to F and Al to Cl, cc-pwCVnZ for the d block, and aug-cc-pwCVnZ less its highest diffuse shell for the heavier p block, with core potentials from Cu on. The d block's outer cores and the heavier p block's d shells are correlated, and other cores are frozen. On 14 small reactions of ours, the local approximation was 0.014 eV (0.6% of their mean size) from canonical CCSD(T) on average, and at most 0.04 eV (3%), and bound every complex a little too weakly.", "charges_and_bond_orders": "Charges, Wiberg's bond orders (both in intrinsic atomic orbitals) and frontier levels are ωB97M-V's in SMD. Atoms are numbered by their lines in that point's own structure, and angles are in degrees.", "free_energies": "A free energy adds to each method's energy the zero-point and thermal terms of a rigid rotor and harmonic oscillator, with Grimme's free-rotor entropy for soft modes, at 1 mol/L. Each state is the lowest arrangement that was found for it, with no symmetry number or entropy of conformers, so values are for one bond. Changes of conformer and of hydrogen bonds, the moves of protons away from an intermediate's centre or within the reactants' and products' complexes, and a metal's uptake of water are all taken to be fast.", "barriers_and_rates": "The barrier is the largest rise in free energy along the path, from the separate reactants, their complex, or any intermediate that is reached before that rise's top. B3LYP-D4, with estimated thermal terms, judges which minima off the path are so reached. But where such a minimum seemed deep enough to raise the barrier, and its way in lay within about 30 kJ/mol of that top, ωB97M-V at 25 °C settles it for all methods. Every method's barrier is along the path that is lowest by ωB97M-V, which needn't be its own lowest. Rates are Eyring's, with no tunnelling or recrossing. The continuum is that of pure water at 25 °C at every temperature, which is a rough stand-in for a hot or concentrated bath, and its own entropy is counted in the energy. Bringing molecules together costs a gas's entropy here, so a barrier from the separate reactants probably grows too fast with temperature, by roughly 15 kJ/mol in 100 K, and these rates give no reliable activation energy."}, "known_errors": "These calculations missed their check against measurements, in every method. On 31 measured rates of molecules in water, ωB97M-V's barriers are 13 kJ/mol (17%) off on average, which is over a hundredfold in rate. It orders 49 of 53 clearly different pairs of molecules' rates rightly, but its differences are about as far off as the measured ones are large. Against 19 etch rates of Si, Ge and their compounds, each taken as one site's barrier, it's 27 kJ/mol (30%) off, and orders only 16 of 21 clear pairs rightly, so it doesn't predict selectivities. Its 22 activation energies are 30 kJ/mol (51%) too low on average. No molecule tested an oxidation, fluoride's attack on Si, or any bond of Si or Ge but Si–O, and nothing tested HfO₂, ZrO₂, a low-k film or any III–V compound but AlN. For metals, ωB97M-V's barriers are 15 kJ/mol (29%) too low on average for eight exchanges on dissolved Al and Ga. Against nine etch rates of metals' oxides they are 44 (54%) too low, and order only 8 of 14 clear pairs rightly. Water's own path also runs in such a bath, so a barrier above water's doesn't mean that this etchant slows the step. In our own tests, three new searches in place of the one, with an earlier and less thorough way of following them up, moved 102 barriers by 4 kJ/mol (6%) on average, 13 of them by over 10, and by at most 26. Converging and vibrating the structures again in a triple-zeta basis on every atom moved 21 smaller cases' barriers by 1.2 kJ/mol (1.4%) on average, and by at most 4. The forces leave out the grid's response. Adding it, on a finer grid, moved 34 structures' free energies by 0.3 kJ/mol on average (0.4% of a typical barrier), and by at most 3.", "separate_reactants": {"about": "The zero of every level is the cluster alone at 1 mol/L, and the etchant together with its waters at 1 mol/L, each in the continuum. The cluster's form has NH₂(Al)(Al) and OH(Al) in place of the named form's NH(Al)(Al) and OH₂(Al), since none was found that is clearly lower by ωB97M-V. Its metal has taken up no more water there, so the other levels include any that it then binds.", "cluster": {"centre": "Al6", "centre's_charge": 1.55, "centre's_neighbours": [{"atoms": "Al6–N5", "group": "NH₂(Al), which leaves", "length_ang": 1.929, "bond_order": 0.43, "charge": -1.07, "hydrogen_bonds_accepted": 0}, {"atoms": "Al6–O7", "group": "OH", "length_ang": 1.746, "bond_order": 0.65, "charge": -0.99, "hydrogen_bonds_accepted": 0, "angle_from_the_leaving_atom": 110}, {"atoms": "Al6–O8", "group": "OH", "length_ang": 1.745, "bond_order": 0.66, "charge": -0.99, "hydrogen_bonds_accepted": 0, "angle_from_the_leaving_atom": 112}, {"atoms": "Al6–O9", "group": "OH", "length_ang": 1.787, "bond_order": 0.53, "charge": -0.9, "hydrogen_bonds_accepted": 1, "angle_from_the_leaving_atom": 99}], "highest_filled_eV": -10.821, "lowest_empty_eV": 0.446}, "etchant_with_its_waters": {"molecules": "NH₃ + 4 H₂O", "highest_filled_eV": -10.638, "imaginary_modes_counted_as_real_per_cm": ["34i"]}}, "mechanism": "hydrolysis, in which the metal's uptake of water isn't counted as a step of its own", "lowest_path_found": [{"point": "the reactants' complex", "molecules": "Al₂H₈NO₆⁻ + NH₄⁺ + 4 H₂O", "free_energy_at_25_C_kJ_per_mol": {"ωB97M-V": -24.5, "PBE0-D3(BJ)": -30.4, "r²SCAN-D4": -31.4, "LC-ωPBE-D3(BJ)": -23.9, "ωB97M-V in C-PCM": -27.4}, "energy_without_thermal_terms_by_ωB97M-V_kJ_per_mol": -113.0, "centre": "Al6", "centre's_charge": 1.53, "centre's_neighbours": [{"atoms": "Al6–N5", "group": "NH₂(Al), which leaves", "length_ang": 1.916, "bond_order": 0.46, "charge": -1.05, "hydrogen_bonds_accepted": 0}, {"atoms": "Al6–O7", "group": "OH", "length_ang": 1.763, "bond_order": 0.6, "charge": -0.93, "hydrogen_bonds_accepted": 1, "angle_from_the_leaving_atom": 106}, {"atoms": "Al6–O8", "group": "OH", "length_ang": 1.763, "bond_order": 0.61, "charge": -0.94, "hydrogen_bonds_accepted": 1, "angle_from_the_leaving_atom": 104}, {"atoms": "Al6–O9", "group": "OH", "length_ang": 1.768, "bond_order": 0.58, "charge": -0.96, "hydrogen_bonds_accepted": 1, "angle_from_the_leaving_atom": 108}]}, {"point": "saddle 1", "what": "Between the two ends of its descents, Al6–N5 breaks.", "unstable_mode_per_cm": "112i", "that_mode_mostly_changes": ["N5–Al6"], "free_energy_at_25_C_kJ_per_mol": {"ωB97M-V": 22.5, "PBE0-D3(BJ)": 19.8, "r²SCAN-D4": 11.2, "LC-ωPBE-D3(BJ)": 28.3, "ωB97M-V in C-PCM": 8.7}, "energy_without_thermal_terms_by_ωB97M-V_kJ_per_mol": -62.9, "centre": "Al6", "centre's_charge": 1.49, "centre's_neighbours": [{"atoms": "Al6–N5", "group": "NH₂(Al), which leaves", "length_ang": 2.913, "bond_order": 0.13, "charge": -1.07, "hydrogen_bonds_accepted": 0}, {"atoms": "Al6–O7", "group": "OH₂", "length_ang": 1.852, "bond_order": 0.42, "charge": -0.76, "hydrogen_bonds_accepted": 0, "angle_from_the_leaving_atom": 79}, {"atoms": "Al6–O8", "group": "OH", "length_ang": 1.755, "bond_order": 0.64, "charge": -0.99, "hydrogen_bonds_accepted": 0, "angle_from_the_leaving_atom": 75}, {"atoms": "Al6–O9", "group": "OH", "length_ang": 1.758, "bond_order": 0.6, "charge": -0.96, "hydrogen_bonds_accepted": 1, "angle_from_the_leaving_atom": 80}, {"atoms": "Al6–O10", "group": "OH", "length_ang": 1.787, "bond_order": 0.55, "charge": -0.94, "hydrogen_bonds_accepted": 1, "angle_from_the_leaving_atom": 178}]}, {"point": "the products' complex", "molecules": "AlH₈NO₄ + AlH₄O₄⁻ + NH₄⁺ + 2 H₂O", "free_energy_at_25_C_kJ_per_mol": {"ωB97M-V": -72.0, "PBE0-D3(BJ)": -69.9, "r²SCAN-D4": -83.2, "LC-ωPBE-D3(BJ)": -69.2, "ωB97M-V in C-PCM": -79.1}, "energy_without_thermal_terms_by_ωB97M-V_kJ_per_mol": -158.6, "centre": "Al6", "centre's_charge": 1.53, "centre's_neighbours": [{"atoms": "Al6–N5", "group": "NH₃(Al), which leaves", "length_ang": 6.043, "bond_order": 0, "charge": -0.8, "hydrogen_bonds_accepted": 0}, {"atoms": "Al6–O7", "group": "OH", "length_ang": 1.781, "bond_order": 0.54, "charge": -0.92, "hydrogen_bonds_accepted": 2}, {"atoms": "Al6–O8", "group": "OH", "length_ang": 1.764, "bond_order": 0.58, "charge": -0.96, "hydrogen_bonds_accepted": 1}, {"atoms": "Al6–O9", "group": "OH", "length_ang": 1.76, "bond_order": 0.64, "charge": -0.99, "hydrogen_bonds_accepted": 0}, {"atoms": "Al6–O13", "group": "OH", "length_ang": 1.771, "bond_order": 0.56, "charge": -0.92, "hydrogen_bonds_accepted": 1}]}], "barrier": {"at_25_C_kJ_per_mol": {"ωB97M-V": 47.0, "PBE0-D3(BJ)": 50.1, "r²SCAN-D4": 42.6, "LC-ωPBE-D3(BJ)": 52.2, "ωB97M-V in C-PCM": 36.1}, "range_over_the_methods_kJ_per_mol": 16.1, "that_range_as_percent_of_ωB97M-V's_barrier": 34, "by_ωB97M-V_it_runs": "from the reactants' complex to saddle 1", "its_parts_by_ωB97M-V_kJ_per_mol": {"energy_in_a_vacuum": 24.5, "the_continuum": 25.6, "zero_point_energy": -6.1, "thermal_enthalpy": -2.2, "minus_T_times_entropy": 5.3}, "the_same_rise_by_the_structures'_B3LYP-D4_kJ_per_mol": 54.6}, "rates": [{"celsius": 25, "barrier_by_ωB97M-V_kJ_per_mol": 47.0, "log10_of_the_rate_per_second_with_1_mol_per_L_of_etchant": {"ωB97M-V": 4.6, "PBE0-D3(BJ)": 4.0, "r²SCAN-D4": 5.3, "LC-ωPBE-D3(BJ)": 3.7, "ωB97M-V in C-PCM": 6.5}}, {"celsius": 80, "barrier_by_ωB97M-V_kJ_per_mol": 47.8, "log10_of_the_rate_per_second_with_1_mol_per_L_of_etchant": {"ωB97M-V": 5.8, "PBE0-D3(BJ)": 5.3, "r²SCAN-D4": 6.4, "LC-ωPBE-D3(BJ)": 5.0, "ωB97M-V in C-PCM": 7.4}}], "net_reaction": {"about": "That bond's reaction with the neutral reagent, between separate molecules in the continuum with no explicit water, each at 1 mol/L but for water, which is pure. The form of [OH][Al]([OH])(<-[OH2])[NH][Al]([OH])([OH])<-[OH2] that is used has NH₂(Al)(Al) and OH(Al) in place of the named form's NH(Al)(Al) and OH₂(Al), since none was found that is clearly lower by ωB97M-V. The form of [NH2][Al]([OH])([OH])<-[OH2] that is used has NH₃(Al) and OH(Al) in place of the named form's NH₂(Al) and OH₂(Al), since none was found that is clearly lower by ωB97M-V. Against eight measured equilibria, ωB97M-V's net reactions are 28 kJ/mol (109%) too favourable for the four in which HF replaces a borate's OH, and 6 (47%) off on average for the rest.", "smiles": "O + [OH][Al]([OH])(<-[OH2])[NH][Al]([OH])([OH])<-[OH2] >> [NH2][Al]([OH])([OH])<-[OH2] + [OH][Al]([OH])([OH])<-[OH2]", "free_energy_at_25_C_kJ_per_mol": {"ωB97M-V": -35.7, "PBE0-D3(BJ)": -27.0, "r²SCAN-D4": -31.2, "LC-ωPBE-D3(BJ)": -30.0, "CCSD(T)": -38.2, "ωB97M-V in C-PCM": -29.7}, "energy_without_thermal_terms_by_ωB97M-V_kJ_per_mol": -10.9}, "starts_in_the_search": 11552, "series": ["M(OH)₂(H₂O)–NHM(OH)₂(H₂O), in which what changes is the element M", "Al(OH)₂(H₂O)–NHAl(OH)₂(H₂O) with each etchant"], "structures_ang": {"the separate cluster": ["O 1.614 1.136 1.628", "Al 1.517 0.508 0.015", "O 2.827 0.975 -1.020", "O 1.413 -1.341 0.063", "N -0.236 0.937 -0.591", "Al -1.730 -0.054 0.120", "O -2.126 0.526 1.719", "O -3.175 0.139 -0.840", "O -1.031 -1.698 0.063", "H 2.448 1.080 2.113", "H 1.915 -1.864 -0.584", "H -0.255 0.839 -1.614", "H 0.401 -1.661 0.070", "H -0.409 1.936 -0.425", "H -1.412 0.585 2.367", "H -3.188 -0.247 -1.725", "H -1.440 -2.419 0.561", "H 2.867 0.623 -1.920"], "the reactants' complex": ["O -0.123 0.096 -2.342", "Al -0.144 1.308 -1.054", "O 1.451 1.833 -0.513", "O -1.106 2.729 -1.440", "N -0.870 0.360 0.444", "Al 0.319 -0.505 1.671", "O -0.349 -2.111 1.960", "O 0.328 0.560 3.075", "O 1.895 -0.657 0.883", "O -0.872 -3.488 -0.269", "N 1.355 -2.115 -1.434", "O -2.195 -1.747 -2.035", "O 1.063 2.984 1.975", "O -1.355 4.051 1.012", "H 0.011 0.393 -3.253", "H 1.997 2.357 -1.116", "H 0.866 -1.355 -1.960", "H -1.957 2.588 -1.879", "H -1.456 1.012 0.977", "H 0.061 -2.661 2.642", "H 0.892 0.323 3.823", "H -1.528 -0.337 0.075", "H 2.144 0.175 0.439", "H -1.157 -4.393 -0.076", "H -0.716 -3.045 0.613", "H 0.657 -2.834 -1.167", "H 1.723 -1.675 -0.554", "H 2.107 -2.528 -1.991", "H -1.789 -2.388 -1.414", "H -1.487 -1.082 -2.193", "H 0.810 2.171 2.476", "H 1.293 2.630 1.082", "H -0.526 3.715 1.425", "H -1.343 3.636 0.118"], "saddle 1": ["O -1.976 -4.102 -0.642", "Al -1.366 -2.450 -0.701", "O 0.243 -2.488 0.061", "O -2.377 -1.293 0.219", "N -1.215 -1.548 -2.292", "Al 0.120 0.946 -1.599", "O -1.245 0.920 -0.346", "O -0.451 1.194 -3.240", "O 1.389 -0.196 -1.181", "O 0.894 2.511 -1.222", "N 0.750 -0.772 2.165", "O 1.675 2.990 1.232", "O 2.971 0.504 0.908", "O -0.605 1.832 2.057", "H -2.787 -4.298 -1.131", "H 0.710 -3.332 0.128", "H 1.663 -0.352 1.884", "H -1.039 1.347 0.537", "H -0.572 -1.924 -2.989", "H -1.741 0.046 -0.112", "H -0.922 0.424 -3.586", "H -2.085 -1.330 -2.782", "H 1.087 -1.068 -0.853", "H 2.457 0.288 0.083", "H 0.518 3.286 -1.661", "H 0.838 -1.247 3.068", "H 0.472 -1.460 1.416", "H 0.064 -0.003 2.240", "H 1.972 3.903 1.358", "H 2.706 1.426 1.110", "H 1.398 2.904 0.266", "H -2.515 -1.434 1.165", "H 0.205 2.384 1.902", "H -1.235 2.391 2.537"], "the products' complex": ["O 0.478 3.924 0.502", "Al 0.120 2.247 0.024", "O -0.276 1.025 1.262", "O 0.048 1.715 -1.693", "N -1.861 2.755 -0.102", "Al 1.923 -1.947 0.199", "O 0.480 -2.609 -0.608", "O 1.403 -1.163 1.692", "O 3.157 -3.189 0.380", "O -1.628 -2.995 1.164", "N -1.304 -0.703 -1.606", "O -2.497 -0.335 1.004", "O 2.641 -0.588 -0.681", "O 2.085 1.806 0.041", "H 1.409 4.152 0.621", "H 0.377 0.309 1.430", "H -0.797 0.215 -1.729", "H 0.895 1.518 -2.116", "H -2.451 1.967 -0.383", "H 0.614 -3.355 -1.209", "H 0.918 -1.709 2.325", "H -2.025 3.501 -0.782", "H 2.874 -4.056 0.697", "H -2.002 -2.087 1.186", "H -0.864 -2.914 0.547", "H -1.766 -0.977 -2.476", "H -2.002 -0.589 -0.852", "H -0.621 -1.443 -1.308", "H -1.677 0.235 1.169", "H -3.227 0.086 1.481", "H 2.933 -0.705 -1.594", "H -2.232 3.090 0.791", "H 2.331 0.859 -0.254", "H 2.545 1.962 0.879"]}, "run_times": ["search by a learned potential (OrbMol-v2) plus a model of solvation (34 atoms): 1,213 s on 32 vCPUs (Intel Xeon).", "convergence of saddles, with the descents to their ends, by B3LYP-D4 in C-PCM water, in PySCF, 2 runs (34 atoms): 620 to 740 s each on 16 vCPUs (AMD EPYC, Intel Xeon).", "relaxation of the lowest candidates by B3LYP-D4 in C-PCM water, in PySCF, 3 runs (34 atoms): 567 to 718 s each on 16 vCPUs (AMD EPYC, Intel Xeon).", "search by a learned potential (OrbMol-v2) plus a model of solvation, 10 runs (11 to 34 atoms): 48 to 1,325 s each on 16 vCPUs (AMD EPYC, Intel Xeon).", "vibrations by B3LYP-D4 in C-PCM water, in PySCF, 5 runs (34 atoms): 958 to 1,667 s each on 32 vCPUs (AMD EPYC, Intel Xeon).", "def2-TZVPD single points in PySCF, in four functionals in SMD water, and in ωB97M-V also in C-PCM and a vacuum, 5 runs (34 atoms): 957 to 1,223 s each on 8 vCPUs (AMD EPYC, Intel Xeon).", "relaxation of the lowest candidates by B3LYP-D4 in C-PCM water, in PySCF (18 atoms): 235 s on 8 vCPUs (Intel Xeon).", "vibrations by B3LYP-D4 in C-PCM water, in PySCF (18 atoms): 231 s on 16 vCPUs (AMD EPYC).", "relaxation of the lowest candidates by B3LYP-D4 in C-PCM water, in PySCF, 8 runs (3 to 16 atoms): 17 to 155 s each on 4 vCPUs (AMD EPYC).", "vibrations by B3LYP-D4 in C-PCM water, in PySCF, 5 runs (3 to 16 atoms): 7 to 268 s each on 4 vCPUs (AMD EPYC, Intel Xeon).", "def2-TZVPD single points in PySCF, in four functionals in SMD water, and in ωB97M-V also in C-PCM and a vacuum, 6 runs (3 to 18 atoms): 18 to 391 s each on 4 vCPUs (AMD EPYC, Intel Xeon).", "search by a learned potential (OrbMol-v2) plus a model of solvation, 2 runs (3 to 10 atoms): 10 to 229 s each on 4 vCPUs (AMD EPYC)."]}